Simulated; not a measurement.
{"formula": "MgB12C2", "space_group": "Imma", "property": "quasiparticle band gap", "method": {"name": "G₀W₀ from r²SCAN, without phonons or spin–orbit coupling", "program": "dft", "known_error": "In our tests on 44 semiconductors without heavy atoms, none an oxide, G₀W₀ from r²SCAN missed the measured band gap by 0.15 eV on average, and was more often too wide."}, "notes": ["The DFT code gives the quasiparticle levels, and our own scripts extrapolate them in plane waves and k-points and interpolate them onto a denser mesh of k-points.", "Coordinates of k are in the reciprocal axes of the conventional cell."], "structure": {"cell": {"a": 5.603, "b": 9.802, "c": 7.916}, "sites": [["Mg", "4e", 0, 0.25, 0.1379], ["B", "8h", 0, 0.0936, 0.6814], ["B", "8h", 0, 0.1671, 0.4794], ["B", "16j", 0.1615, 0.0641, 0.3396], ["B", "16j", 0.2396, 0.085, 0.948], ["C", "8h", 0, 0.1619, 0.871]], "relaxed_in": "r²SCAN", "starting_structure": "a calculated one from the Materials Project"}, "values": {"band_gap_eV": 3.18, "gap_type": "indirect", "valence_top_at": "near k = (0.12, 1, 0)", "conduction_bottom_at": "zone-boundary point k = (0.5, 0, 0.5)", "least_direct_gap_eV": 3.32, "least_direct_gap_at": "zone-boundary point k = (0.5, 0, 0.5)", "numerical_error_eV": 0.06, "quasiparticle_weight_at_valence_top": 0.81, "quasiparticle_weight_at_conduction_bottom": 0.82, "gap_between_the_same_states_in_r²SCAN_eV": 2.42, "gap_between_the_same_states_with_bare_exchange_eV": 8.4}, "ground_state": {"method": "r²SCAN", "program": "dft", "energy_above_hull_meV_per_atom": 0, "band_gap_eV": 2.41, "magnetic_order": "none"}, "notes_on_the_results": {"notes": ["On 32 k-points, with the screening and the empty bands cut off at 100 eV, G₀W₀'s gap is an unconverged 2.97 eV. Extrapolating the mesh, from 16 and 32 points, changes that by −0.01 eV. Extrapolating the basis, by runs with harder PAW files and cutoffs of up to 260 eV on a coarser mesh, and by a remainder that is fitted to higher cutoffs in small cells, changes it by +0.23 eV. An edge lies between the mesh's points, where the correction is interpolated. The numerical error is about ±0.06 eV, mostly from the basis."]}, "run_times": {"this_property": ["G₀W₀@r²SCAN quasiparticle energies with their ground state, 4 runs (30 atoms): from 10 s (4 k-points, 548 bands, 100 eV screening cutoff) to 25 s (4 k-points, 1,100 bands, 165 eV screening cutoff) on 4 vCPUs (AMD EPYC), summing to 69 s.", "G₀W₀@r²SCAN quasiparticle energies with their ground state, 2 runs (30 atoms): 18 s (32 k-points, 548 bands, 100 eV screening cutoff) and 30 s (4 k-points, 2,123 bands, 260 eV screening cutoff) on 16 vCPUs (AMD EPYC).", "r²SCAN single point with band energies (30 atoms, 45 k-points, bands at 5 k-points): 7 s on 4 vCPUs (AMD EPYC).", "Together these used 18 vCPU-minutes."]}}